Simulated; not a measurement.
{"formula": "Pd5AgGa3", "space_group": "P6_3/mcm", "property": "electric field gradients and quadrupole couplings", "method": {"name": "r²SCAN", "program": "our DFT code", "known_error": "In our tests on 74 crystals, 83 quadrupole couplings of various elements lay typically 10% from the measured ones, and within 25% four times in five, though small ones can be far off."}, "notes": ["The gradients are for atoms at rest. Vzz is the tensor's principal value of largest size. A coupling is the size of eQVzz/h, for the isotope's tabulated quadrupole moment Q (Stone, IAEA, INDC(NDS)-0833, 2021). A site's number counts its element's sites in the structure's order."], "caution": "Some of these results are doubtful; see the notes after them.", "values": {"sites": {"Pd1": {"Vzz_1e21_V_per_m2": -5.09, "asymmetry": 0.0, "isotope": "105Pd", "quadrupole_coupling_size_MHz": 81.2, "highest_NQR_line_MHz": 24.4}, "Pd2": {"Vzz_1e21_V_per_m2": 3.54, "asymmetry": 0.47, "isotope": "105Pd", "quadrupole_coupling_size_MHz": 56.4, "highest_NQR_line_MHz": 16.3}, "Ag": {"Vzz_1e21_V_per_m2": -3.91, "asymmetry": 0.0}, "Ga": {"Vzz_1e21_V_per_m2": 7.13, "asymmetry": 0.22, "Vzz_axis": "along c", "isotope": "69Ga", "quadrupole_coupling_size_MHz": 29.5, "highest_NQR_line_MHz": 14.9}}}, "structure": {"cell": {"a": 7.502, "c": 5.52}, "sites": [["Pd", "4d", "1/3", "2/3", 0], ["Pd", "6g", 0.3183, 0, 0.25], ["Ag", "2b", 0, 0, 0], ["Ga", "6g", 0.6459, 0, 0.25]], "relaxed_in": "r²SCAN", "starting_structure": "a calculated one from the Alexandria database"}, "ground_state": {"method": "r²SCAN", "program": "our DFT code", "energy_above_hull_meV_per_atom": 57, "magnetic_order": "none"}, "notes_on_the_results": {"notes": ["By Löwdin's projections, Ga's p orbital along the axis of Vzz holds 0.64 electrons, and the two across it 0.79 each on average. These counts move charge from anions to cations, so they compare only between sites with like neighbours, and to about 0.03 electron. In our tests an imbalance of under 0.2 electron followed the gradient poorly.", "The gradient at Pd1 and Pd2 is what is left of large parts that cancel. In our repeats of gradients over 0.3 × 10²¹ V/m² that passed our other checks, our DFT code's and VASP's sizes differed by over a quarter at 3 of 36 sites of Pd and 12 of 55 of Pt.", "At Pd1, Pd2 and Ag, a coarser mesh of k-points may change the gradient by up to a quarter, or by 0.04 × 10²¹ V/m² where it is small."]}, "run_times": {"this_property": ["Our DFT code, r²SCAN single point with electric field gradients (18 atoms, 972 k-points): 25 s on 16 vCPUs (Intel Xeon).", "Our DFT code, r²SCAN single point with electric field gradients (18 atoms, 441 k-points): 53 s on 4 vCPUs (Intel Xeon).", "Our DFT code, r²SCAN single point (18 atoms, 441 k-points): 78 s on 4 vCPUs (Intel Xeon).", "Together these used 15 vCPU-minutes."]}}